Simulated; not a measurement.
{"formula": "V9Te8", "space_group": "P1", "property": "electric field gradients and quadrupole couplings", "method": {"name": "r²SCAN", "program": "dft", "known_error": "In our tests on 74 crystals, none a known magnet or with a U, 83 quadrupole couplings lay typically 10% from the measured ones, but small ones can be far off, and in four salts with nearly degenerate d orbitals Fe's Mössbauer splittings were mostly 1.6 to 3 times too large."}, "notes": ["The gradients are for atoms at rest. Vzz is the tensor's principal value of largest size. A coupling is the size of eQVzz/h, for the isotope's tabulated quadrupole moment Q (Stone, IAEA, INDC(NDS)-0833, 2021). A site's number counts its element's sites in the structure's order.", "Spin–orbit coupling is left out, which can move the gradients at and beside Te. In our tests it moved some heavy elements' by next to nothing, and Bi's in Bi₂Se₃ by over half.", "The gradients are those of the magnetic state, whose order, uneven filling of the orbitals or slight distortion can give a site a gradient or an asymmetry that the structure's symmetry forbids. Where it makes a site's atoms differ, the largest is given. An NQR line leaves out the hyperfine field of that order, which would split it.", "The remaining notes are on the crystal's structure and ground state.", "r²SCAN can choose the wrong magnetic order, or give one to a crystal that really has none."], "caution": "Some of these results are doubtful; see the notes after them.", "values": {"sites": {"V1": {"Vzz_1e21_V_per_m2": 1.14, "asymmetry": 0.84, "Vzz_axis": "at 66° to its shortest bond (to V)", "isotope": "51V", "quadrupole_coupling_size_MHz": 1.44, "highest_NQR_line_MHz": 0.285}, "V2": {"Vzz_1e21_V_per_m2": -2.26, "asymmetry": 0.92, "Vzz_axis": "at 28° to its shortest bond (to V)", "isotope": "51V", "quadrupole_coupling_size_MHz": 2.85, "highest_NQR_line_MHz": 0.555}, "V3": {"Vzz_1e21_V_per_m2": -2.83, "asymmetry": 0.57, "Vzz_axis": "along c", "isotope": "51V", "quadrupole_coupling_size_MHz": 3.55, "highest_NQR_line_MHz": 0.736}, "V4": {"Vzz_1e21_V_per_m2": 2.1, "asymmetry": 0.77, "Vzz_axis": "at 87° to its shortest bond (to V)", "isotope": "51V", "quadrupole_coupling_size_MHz": 2.65, "highest_NQR_line_MHz": 0.531}, "V5": {"Vzz_1e21_V_per_m2": 1.19, "asymmetry": 0.62, "Vzz_axis": "at 88° to its shortest bond (to V)", "isotope": "51V", "quadrupole_coupling_size_MHz": 1.49, "highest_NQR_line_MHz": 0.307}, "V6": {"Vzz_1e21_V_per_m2": 2.54, "asymmetry": 0.84, "Vzz_axis": "at 62° to its shortest bond (to V)", "isotope": "51V", "quadrupole_coupling_size_MHz": 3.19, "highest_NQR_line_MHz": 0.632}, "V7": {"Vzz_1e21_V_per_m2": 1.56, "asymmetry": 0.53, "Vzz_axis": "at 62° to its shortest bond (to V)", "isotope": "51V", "quadrupole_coupling_size_MHz": 1.96, "highest_NQR_line_MHz": 0.408}, "V8": {"Vzz_1e21_V_per_m2": 1.97, "asymmetry": 0.34, "Vzz_axis": "towards a neighbouring Te", "isotope": "51V", "quadrupole_coupling_size_MHz": 2.47, "highest_NQR_line_MHz": 0.523}, "V9": {"Vzz_1e21_V_per_m2": 0.96, "asymmetry": 0.67, "Vzz_axis": "at 67° to its shortest bond (to V)", "isotope": "51V", "quadrupole_coupling_size_MHz": 1.21, "highest_NQR_line_MHz": 0.246}, "Te1": {"Vzz_1e21_V_per_m2": -10.3, "asymmetry": 0.44}, "Te2": {"Vzz_1e21_V_per_m2": -8.45, "asymmetry": 0.51}, "Te3": {"Vzz_1e21_V_per_m2": -9.05, "asymmetry": 0.29}, "Te4": {"Vzz_1e21_V_per_m2": -9.94, "asymmetry": 0.18}, "Te5": {"Vzz_1e21_V_per_m2": -9.16, "asymmetry": 0.73}, "Te6": {"Vzz_1e21_V_per_m2": -12.2, "asymmetry": 0.7}, "Te7": {"Vzz_1e21_V_per_m2": 12.5, "asymmetry": 0.71}, "Te8": {"Vzz_1e21_V_per_m2": 8.38, "asymmetry": 0.06}}}, "structure": {"cell": {"a": 7.33, "b": 7.308, "c": 7.928, "alpha": 74.07, "beta": 74.75, "gamma": 85.78}, "sites": [["V", "1a", 0, 0, 0], ["V", "1a", 0.0157, -0.0572, 0.5045], ["V", "1a", 0.0875, 0.7074, 0.8316], ["V", "1a", 0.0862, 0.7027, 0.2572], ["V", "1a", 0.1632, 0.4154, 0.0914], ["V", "1a", 0.1479, 0.4668, 0.5963], ["V", "1a", 0.3682, 0.7855, 0.9515], ["V", "1a", 0.3488, 0.777, 0.4615], ["V", "1a", 0.8004, 0.625, 0.1354], ["Te", "1a", 0.277, 0.0596, 0.664], ["Te", "1a", 0.2908, 0.0435, 0.1573], ["Te", "1a", 0.4331, 0.5114, 0.7615], ["Te", "1a", 0.4257, 0.5016, 0.259], ["Te", "1a", 0.7486, 0.908, 0.8334], ["Te", "1a", 0.7453, 0.8949, 0.3313], ["Te", "1a", 0.8984, 0.3563, 0.4244], ["Te", "1a", 0.8819, 0.3733, 0.9265]], "relaxed_in": "r²SCAN", "starting_structure": "a calculated one from the Materials Project"}, "ground_state": {"method": "r²SCAN", "program": "dft", "energy_above_hull_meV_per_atom": 62, "magnetic_order": "antiferromagnetic"}, "notes_on_the_results": {"notes": ["By Löwdin's projections, V2's d orbitals hold 3.85 electrons, and dxy + dx²−y² − (dxz + dyz)/2 − dz² is −0.10, with z along the axis of Vzz; V3's d orbitals hold 4.00 electrons, and dxy + dx²−y² − (dxz + dyz)/2 − dz² is −0.07, with z along the axis of Vzz; V6's d orbitals hold 3.86 electrons, and dxy + dx²−y² − (dxz + dyz)/2 − dz² is +0.07, with z along the axis of Vzz. These counts move charge from anions to cations, so they compare only between sites with like neighbours, and to about 0.03 electron. A positive imbalance makes Vzz more positive, but uneven p orbitals, which aren't counted, often outweigh it.", "Where the asymmetry is near 1, Vzz's sign and axis say little.", "The remaining notes are on the crystal's structure and ground state.", "The crystal's relaxation moved far from the starting structure.", "The ground state's band edges weren't searched for again with spin–orbit coupling, so its gap with that may be too wide.", "Without a U, the gap in r²SCAN of a compound with moments on an open d shell can be several times too narrow."]}, "run_times": {"this_property": ["r²SCAN single point with electric field gradients (34 atoms, 144 k-points, spin-polarised): 27 min on 16 vCPUs (AMD EPYC).", "r²SCAN single point (34 atoms, 144 k-points, spin-polarised): 20 min on 16 vCPUs (AMD EPYC).", "Together these used 13 vCPU-hours."]}}